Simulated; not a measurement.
{"formula": "Ba4NpTa3O12", "space_group": "Im-3m", "property": "relaxed structure and formation energy", "method": {"name": "r²SCAN", "program": "dft", "known_error": "On compounds of Pa to Cm in our tests, with or without rVV10, it missed over 50 measured formation enthalpies by 0.07 to 0.08 eV per atom and 147 volumes by 2.2% on average."}, "notes": ["A learned potential took the relaxation's first steps, and DFT finished it. No distortion of lower symmetry was looked for, except any that an order of spins or orbitals brings, so the crystal may be unstable against one.", "The values with spin–orbit coupling rest on a further run, with no atom moved and the spins started along c. All the others leave it out. With Pa to Cm we haven't tested the coupling's effect on the formation energy against measurement, and it can differ much between functionals and between programs.", "The hull is built from a list of measured and predicted phases of these elements, in the same method. Most of those were relaxed by a learned potential and then loosely by DFT, which in a few left the potential's cell as it was.", "In our tests the cohesive energies of 22 transition metals missed by 0.4 eV per atom on average, and a compound carries its elements' errors in proportion.", "In our tests the cohesive energies of Th to Cm missed by up to 1 eV per atom.", "The states at the Fermi level are averaged over about 0.1 eV.", "A label such as O1 counts that element's sites, in the structure's order.", "The formation energy is relative to bcc Ba, α-Np, bcc Ta and O₂ molecules.", "Our list of phases has no other structure of this formula, so none was compared.", "A partly filled 5f shell has several states in r²SCAN, and a calculation can end in one that is up to 0.1 eV per atom above the lowest, with another gap and another ranking of the magnetic orders.", "The moments on neptunium are the spins alone, without the orbital moment, which opposes the spin and is usually as large or larger. The real moments on neptunium, and their order, may be quite different, or they may vanish.", "Neptunium has no stable isotope, so this crystal is radioactive.", "Without a U, r²SCAN can turn an insulating oxide or halide with moments into a metal.", "r²SCAN can give a metal moments that are too large, or that the real one lacks, and can choose the wrong order."], "structure": {"cell": {"a": 8.366}, "sites": [["Ba", "8c", 0.25, 0.25, 0.25], ["Np", "2a", 0, 0, 0], ["Ta", "6b", 0, 0.5, 0.5], ["O", "12d", 0.25, 0, 0.5], ["O", "12e", 0.2637, 0, 0]], "relaxed_in": "r²SCAN", "before_relaxation": {"source": "a calculated one from the Alexandria database", "space_group": "Im-3m", "cell": {"a": 8.427}, "sites": [["Ba", "8c", 0.25, 0.25, 0.25], ["Np", "2a", 0, 0, 0], ["Ta", "6b", 0, 0.5, 0.5], ["O", "12d", 0.25, 0, 0.5], ["O", "12e", 0.2625, 0, 0]]}}, "values": {"formation_energy_eV_per_atom": -3.171, "energy_above_hull_meV_per_atom": 75, "cohesive_energy_eV_per_atom": 6.69, "band_gap_eV": 0.0, "states_at_fermi_level_per_eV_per_atom": 0.36, "unenhanced_sommerfeld_coefficient_mJ_per_K2_per_mol_of_atoms": 0.84, "density_g_per_cm3": 8.63, "volume_Å3_per_atom": 14.64, "magnetic_order": "antiferromagnetic", "kind_of_order_is_decided_in_this_method": true, "net_moment_μB_per_formula_unit": 0.0, "formation_energy_with_spin_orbit_eV_per_atom": -3.171, "band_gap_with_spin_orbit_eV": 0.0, "states_at_fermi_level_with_spin_orbit_per_eV_per_atom": 0.3, "dimensions_of_bonding": 3, "is_polar": false, "nearest_neighbours_Å": {"Ta–O": 1.98, "Np–O": 2.21, "Ba–O": 2.96}, "neighbours": {"Ba": "12 O at 2.96 Å [BaO₁₂ cuboctahedron]", "Np": "6 O at 2.21 Å [NpO₆ octahedron]", "Ta": "6 O (2 at 1.98 and 4 at 2.09 Å) [TaO₆ octahedron]", "O1": "2 Ta at 2.09 Å (180° apart) and 4 Ba at 2.96 Å", "O2": "1 Ta at 1.98 Å, 1 Np at 2.21 Å and 4 Ba at 2.96 Å"}, "shortest_distances_of_other_pairs_Å": {"Ba–Np": 3.62, "Ba–Ta": 3.62}, "lowest_mixture_of_other_formulas": [{"formula": "Ba5Ta4O15", "space_group": "P-3m1", "share_of_atoms": 0.72, "formation_energy_eV_per_atom": -3.315, "structure_is_from": "the Materials Project"}, {"formula": "BaNpO3", "space_group": "Pnma", "share_of_atoms": 0.25, "formation_energy_eV_per_atom": -3.433, "structure_is_by_analogy": true}, {"formula": "Ta", "space_group": "P-42_1m", "share_of_atoms": 0.03, "formation_energy_eV_per_atom": -0.01, "lies_below_the_elements_reference": true, "structure_is_from": "the Materials Project"}], "energy_above_that_mixture_meV_per_atom": 75}, "notes_on_the_results": {"notes": ["Through its 12 O, Ba shares faces with 6 Ba, 2 Np and 6 Ta, and corners with 12 Ba. Through its 6 O, Np shares faces with 8 Ba, and corners with 6 Ta. Through its 6 O, Ta shares faces with 8 Ba, and corners with 2 Np and 4 Ta (Ta–O–Ta 180°).", "Its Fermi level lies about 0.7 eV above a gap of about 0.8 eV, with 6 electrons between them for every 40 atoms. r²SCAN puts the filled 5f levels of neptunium too high and the empty ones too low, which can close a gap."]}, "run_times": {"relaxation_and_ground_state": ["The learned potential PET-OMat, first guess at the structure, which DFT may not use (20 atoms): 10 s on 4 vCPUs (AMD EPYC).", "r²SCAN single point, 13 runs (20 atoms): from 19 s (5×5×5 k-mesh, light settings) to 70 s (108 k-points, spin-polarised, light settings) on 4 vCPUs (Intel Xeon), summing to 10 min.", "r²SCAN single point, 12 runs (spin-polarised): from 10 s (40 atoms, 54 k-points, light settings) to 3.9 min (40 atoms, 256 k-points) on 16 vCPUs, summing to 9.5 min.", "r²SCAN relaxation (20 atoms, 5×5×5 k-mesh, spin-polarised, 5 steps): 49 s on 16 vCPUs (Intel Xeon).", "r²SCAN single point with band energies (40 atoms, 256 k-points, bands at 94 k-points, spin-polarised): 2.1 min on 16 vCPUs (AMD EPYC).", "r²SCAN single point with density of states (40 atoms, 32 k-points, 256-point k-mesh for the density of states, spin-polarised): 1.8 min on 16 vCPUs (Intel Xeon).", "r²SCAN+SOC single point with density of states (40 atoms, 32 k-points, 256-point k-mesh for the density of states): 66 min on 16 vCPUs (Intel Xeon).", "Together these used 22 vCPU-hours."]}}